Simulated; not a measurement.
{"formula": "Ca2Pd3GaSi4", "space_group": "P-4m2", "property": "Bader charges", "method": {"name": "r²SCAN, with Bader's analysis of the density", "program": "our DFT code", "known_error": "In our tests on over 100 crystals, our DFT code's and VASP's mean charges of an element differed by 0.01 e in the median, and by about 0.3 e at most, in perchlorates, where our DFT code's match a calculation with all the electrons."}, "notes": ["Sites are numbered by element in the order of the structure's list, and are given only where an element's atoms differ by 0.05 e or more.", "A Bader charge is not an oxidation state: in a salt it's usually smaller, and in an alloy it also counts how the atoms share the space.", "Our own script averages the atoms' charges, and gives any maximum of the density on a bond between two like atoms of a non-metal or metalloid to those atoms.", "Electrons between the atoms, as in an electride, count as an atom's unless the density has a maximum there."], "values": {"mean_charges_e": {"Ca": 1.41, "Pd": -1.13, "Ga": 0.13, "Si": 0.11}, "charges_of_unlike_sites_e": {"Pd1": -0.81, "Pd2": -1.29, "Si1": 0.44, "Si2": 0.43, "Si3": -0.22}, "mean_basin_volumes_Å3": {"Ca": 13.2, "Pd": 21.7, "Ga": 16.2, "Si": 16.9}}, "structure": {"cell": {"a": 4.106, "c": 10.403}, "sites": [["Ca", "2g", 0, 0.5, 0.2529], ["Pd", "1a", 0, 0, 0], ["Pd", "2g", 0, 0.5, 0.6264], ["Ga", "1b", 0.5, 0.5, 0], ["Si", "1c", 0.5, 0.5, 0.5], ["Si", "1d", 0, 0, 0.5], ["Si", "2g", 0, 0.5, 0.8583]], "relaxed_in": "r²SCAN", "starting_structure": "a calculated one from the Alexandria database"}, "ground_state": {"method": "r²SCAN", "program": "our DFT code", "energy_above_hull_meV_per_atom": 29, "magnetic_order": "none"}, "run_times": {"this_property": ["Our DFT code, r²SCAN single point with Bader charges (10 atoms, 486 k-points): 28 s on 4 vCPUs (AMD EPYC)."]}}